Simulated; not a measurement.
{"series": "HfO2 with 2 Ca on cation sites and 2 anion vacancies, in a cell of 32 formula units, as a (001) film", "what_changes": "the strain", "about": "These values are gathered from the members' own records, and the series may have further members that aren't given here. A pair of members is compared in the methods that have both. The methods disagree on it if two put it in opposite orders, each by more than any stated margin, and it's otherwise too close to tell if one is within that margin. Signs are counted likewise. A percentage is null where the mean size is within the margin. Agreement between methods doesn't show that they're right.", "quantities": [{"quantity": "the monoclinic (P2₁/c) phase's energy over that of the polar phase in the film's named orientation, in meV per formula unit", "methods_and_checks": ["DFT, from structures that the learned potential PET-MAD proposed. Each semilocal functional has its own relaxations, and any other method is a single point on those of r²SCAN+rVV10. A film is a bulk cell, strained from its own composition's stress-free polar phase. This phase takes its lowest orientation on that plane in r²SCAN+rVV10, while the polar one that it's set against isn't turned. The other methods mostly keep that orientation, which needn't be their lowest. The nearest checks against measurements follow, for r²SCAN+rVV10. The tetragonal phase's energy over the monoclinic's at 0 K, against the heats of that change in hot HfO2 and ZrO2: 28% too high on 2 values (mark 30%); the change is 98% off. This missed our marks. Whether the dopants with which one lab found a high remanent polarisation (Y, La, Sr, Ba, Nd, Sm and Er) favour polar over monoclinic HfO2, at 6.25%, more than those with a low one (Al, Ga, In, Mg, Co and Ni): 42 of 42 pairs go the right way. This met our marks. The order within either group wasn't tested. Which way HfO2's phases move with more Y, Sr, Ba, Mg or Ce, against experiment: 5 of 6 go the right way. This met our marks. The wrong one is Mg's."], "members": [{"member": "-2%", "r²SCAN": -25.6, "PBEsol": -25.6, "LDA": -14.3, "HSE06": -31.3}, {"member": "0%", "r²SCAN": -30.9, "PBEsol": -32.9, "LDA": -23.1, "HSE06": -37.4}, {"member": "2%", "r²SCAN": -73.5, "PBEsol": -72.6, "LDA": -63.4, "HSE06": -75.1}]}, {"quantity": "the tetragonal (P4₂/nmc) phase's energy over that of the polar phase in the film's named orientation, in meV per formula unit", "methods_and_checks": ["DFT, from structures that the learned potential PET-MAD proposed. Each semilocal functional has its own relaxations, and any other method is a single point on those of r²SCAN+rVV10. A film is a bulk cell, strained from its own composition's stress-free polar phase. This phase takes its lowest orientation on that plane in r²SCAN+rVV10, while the polar one that it's set against isn't turned. The other methods mostly keep that orientation, which needn't be their lowest. The nearest checks against measurements follow, for r²SCAN+rVV10. The tetragonal phase's energy over the monoclinic's at 0 K, against the heats of that change in hot HfO2 and ZrO2: 28% too high on 2 values (mark 30%); the change is 98% off. This missed our marks. Whether the dopants with which one lab found a high remanent polarisation (Y, La, Sr, Ba, Nd, Sm and Er) favour polar over monoclinic HfO2, at 6.25%, more than those with a low one (Al, Ga, In, Mg, Co and Ni): 42 of 42 pairs go the right way. This met our marks. The order within either group wasn't tested. Which way HfO2's phases move with more Y, Sr, Ba, Mg or Ce, against experiment: 5 of 6 go the right way. This met our marks. The wrong one is Mg's."], "members": [{"member": "-2%", "note": "Its own record lists a doubt. The cell that is listed as tetragonal is so only on average. It has distorted with the cell's own period, and only 36% of the Hf and Zr that could have eight bonds keep them. An undistorted tetragonal phase would lie higher.", "r²SCAN": -4.0, "PBEsol": -7.6, "LDA": -14.5, "HSE06": -10.7}, {"member": "0%", "note": "Its own record lists a doubt. The cell that is listed as tetragonal is so only on average. It has distorted with the cell's own period, and only 31% of the Hf and Zr that could have eight bonds keep them. An undistorted tetragonal phase would lie higher.", "r²SCAN": 4.7, "PBEsol": 1.7, "LDA": -3.1, "HSE06": -0.2}, {"member": "2%", "note": "Its own record lists a doubt. The cell that is listed as tetragonal is so only on average. It has distorted with the cell's own period, and only 27% of the Hf and Zr that could have eight bonds keep them. An undistorted tetragonal phase would lie higher.", "r²SCAN": 6.3, "PBEsol": 5.7, "LDA": 5.1, "HSE06": 3.6}]}, {"quantity": "the best-oriented polar phase's energy over that of the polar phase in the film's named orientation, in meV per formula unit", "methods_and_checks": ["DFT, from structures that the learned potential PET-MAD proposed. Each semilocal functional has its own relaxations, and any other method is a single point on those of r²SCAN+rVV10. A film is a bulk cell, strained from its own composition's stress-free polar phase. This phase takes its lowest orientation on that plane in r²SCAN+rVV10, while the polar one that it's set against isn't turned. The other methods mostly keep that orientation, which needn't be their lowest. The nearest checks against measurements follow, for r²SCAN+rVV10. The tetragonal phase's energy over the monoclinic's at 0 K, against the heats of that change in hot HfO2 and ZrO2: 28% too high on 2 values (mark 30%); the change is 98% off. This missed our marks. Whether the dopants with which one lab found a high remanent polarisation (Y, La, Sr, Ba, Nd, Sm and Er) favour polar over monoclinic HfO2, at 6.25%, more than those with a low one (Al, Ga, In, Mg, Co and Ni): 42 of 42 pairs go the right way. This met our marks. The order within either group wasn't tested. Which way HfO2's phases move with more Y, Sr, Ba, Mg or Ce, against experiment: 5 of 6 go the right way. This met our marks. The wrong one is Mg's."], "members": [{"member": "-2%", "r²SCAN+rVV10": -25.2, "r²SCAN": -24.4, "PBEsol": -24.0, "LDA": -25.3, "HSE06": -33.4}, {"member": "0%", "r²SCAN+rVV10": 0.0, "r²SCAN": 0.0, "PBEsol": 0.0, "LDA": 0.0, "HSE06": 0.0}, {"member": "2%", "r²SCAN+rVV10": -19.1, "r²SCAN": -18.4, "PBEsol": -17.6, "LDA": -18.2, "HSE06": -13.6}], "agreement": {"all methods": {"on_each_member's_sign": {"disagree": 0, "too_close_to_tell": 1}, "on_each_pair's_order": {"agree": 3, "disagree": 0}}, "r²SCAN against r²SCAN+rVV10": {"on_each_member's_sign": {"disagree": 0, "too_close_to_tell": 1}, "on_each_pair's_order": {"agree": 3, "disagree": 0}, "mean_difference": 0.5, "mean_absolute_difference_as_percent_of_the_mean_size": 3.4, "mean_absolute_difference_in_changes_between_members_as_percent_of_their_mean_size": 3.2}, "PBEsol against r²SCAN+rVV10": {"on_each_member's_sign": {"disagree": 0, "too_close_to_tell": 1}, "on_each_pair's_order": {"agree": 3, "disagree": 0}, "mean_difference": 0.9, "mean_absolute_difference_as_percent_of_the_mean_size": 6.1, "mean_absolute_difference_in_changes_between_members_as_percent_of_their_mean_size": 6.0}, "LDA against r²SCAN+rVV10": {"on_each_member's_sign": {"disagree": 0, "too_close_to_tell": 1}, "on_each_pair's_order": {"agree": 3, "disagree": 0}, "mean_difference": 0.267, "mean_absolute_difference_as_percent_of_the_mean_size": 2.3, "mean_absolute_difference_in_changes_between_members_as_percent_of_their_mean_size": 4.0}, "HSE06 against r²SCAN+rVV10": {"on_each_member's_sign": {"disagree": 0, "too_close_to_tell": 1}, "on_each_pair's_order": {"agree": 3, "disagree": 0}, "mean_difference": -0.9, "mean_absolute_difference_as_percent_of_the_mean_size": 30.9, "mean_absolute_difference_in_changes_between_members_as_percent_of_their_mean_size": 54.4}}}, {"quantity": "the polar phase's gap, in eV", "methods_and_checks": ["DFT, from structures that the learned potential PET-MAD proposed. Each semilocal functional has its own relaxations, and any other method is a single point on those of r²SCAN+rVV10. A film is a bulk cell, strained from its own composition's stress-free polar phase. The gap counts a defect's level. The nearest checks against measurements follow. The HSE06 gap, against a film of Hf0.5Zr0.5O2: 6% too high on 1 value (mark 10%). This met our marks."], "members": [{"member": "-2%", "r²SCAN+rVV10": 4.04, "r²SCAN": 4.12, "PBEsol": 3.62, "LDA": 3.59, "HSE06": 5.2}, {"member": "0%", "r²SCAN+rVV10": 4.0, "r²SCAN": 4.09, "PBEsol": 3.6, "LDA": 3.55, "HSE06": 5.15}, {"member": "2%", "r²SCAN+rVV10": 3.96, "r²SCAN": 4.06, "PBEsol": 3.57, "LDA": 3.51, "HSE06": 5.11}], "agreement": {"margin": 0.03, "all methods": {"on_each_member's_sign": {"agree": 3, "disagree": 0}, "on_each_pair's_order": {"agree": 1, "disagree": 0}}, "r²SCAN against r²SCAN+rVV10": {"on_each_member's_sign": {"agree": 3, "disagree": 0}, "on_each_pair's_order": {"agree": 1, "disagree": 0}, "mean_difference": 0.09, "mean_absolute_difference_as_percent_of_the_mean_size": 2.2, "mean_absolute_difference_in_changes_between_members_as_percent_of_their_mean_size": 25.0}, "PBEsol against r²SCAN+rVV10": {"on_each_member's_sign": {"agree": 3, "disagree": 0}, "on_each_pair's_order": {"agree": 1, "disagree": 0}, "mean_difference": -0.403, "mean_absolute_difference_as_percent_of_the_mean_size": 10.1, "mean_absolute_difference_in_changes_between_members_as_percent_of_their_mean_size": 37.5}, "LDA against r²SCAN+rVV10": {"on_each_member's_sign": {"agree": 3, "disagree": 0}, "on_each_pair's_order": {"agree": 3, "disagree": 0}, "mean_difference": -0.45, "mean_absolute_difference_as_percent_of_the_mean_size": 11.3, "mean_absolute_difference_in_changes_between_members_as_percent_of_their_mean_size": 0.0}, "HSE06 against r²SCAN+rVV10": {"on_each_member's_sign": {"agree": 3, "disagree": 0}, "on_each_pair's_order": {"agree": 3, "disagree": 0}, "mean_difference": 1.15, "mean_absolute_difference_as_percent_of_the_mean_size": 28.8, "mean_absolute_difference_in_changes_between_members_as_percent_of_their_mean_size": 12.5}}}, {"quantity": "the barrier to uniform reversal by the tetragonal structure, in meV per formula unit", "methods_and_checks": ["DFT, from structures that the learned potential PET-MAD proposed. Each semilocal functional has its own relaxations, and any other method is a single point on those of r²SCAN+rVV10. A film is a bulk cell, strained from its own composition's stress-free polar phase. A barrier is its top over the starting state, so it leaves out the larger climb from any lower structure on the way. Barriers have no measured values. The nearest checks against measurements follow, for r²SCAN+rVV10. The steepest slope of a uniform reversal's energy against its polarisation, on the route where it's least, against the coercive fields along c of (111) HfO2 films with Ce, Y or Zr: 7.7 times as large on 5 values (mark 50%). This missed our marks. Films switch by nuclei and moving walls."], "members": [{"member": "-2%", "r²SCAN+rVV10": 61.1, "r²SCAN": 62.5, "PBEsol": 55.3, "LDA": 50.4, "HSE06": 55.0}, {"member": "0%", "r²SCAN+rVV10": 60.6, "r²SCAN": 59.1, "PBEsol": 56.0, "LDA": 56.6, "HSE06": 55.1}, {"member": "2%", "note": "Its own record lists a doubt. In r²SCAN, the reversed state of the route by the tetragonal structure relaxed to a structure nearer to the monoclinic phase.", "r²SCAN+rVV10": 52.0, "PBEsol": 49.1, "LDA": 51.8, "HSE06": 49.4}], "agreement": {"all methods": {"on_each_member's_sign": {"agree": 3, "disagree": 0}, "on_each_pair's_order": {"agree": 1, "disagree": 1, "too_close_to_tell": 1}}, "PBEsol against r²SCAN+rVV10": {"on_each_member's_sign": {"agree": 3, "disagree": 0}, "on_each_pair's_order": {"disagree": 0, "too_close_to_tell": 1}, "mean_difference": -4.43, "mean_absolute_difference_as_percent_of_the_mean_size": 7.7, "mean_absolute_difference_in_changes_between_members_as_percent_of_their_mean_size": 31.9}, "LDA against r²SCAN+rVV10": {"on_each_member's_sign": {"agree": 3, "disagree": 0}, "on_each_pair's_order": {"agree": 1, "disagree": 0}, "mean_difference": -4.97, "mean_absolute_difference_as_percent_of_the_mean_size": 8.6, "mean_absolute_difference_in_changes_between_members_as_percent_of_their_mean_size": 115.4}, "HSE06 against r²SCAN+rVV10": {"on_each_member's_sign": {"agree": 3, "disagree": 0}, "on_each_pair's_order": {"disagree": 0, "too_close_to_tell": 1}, "mean_difference": -4.73, "mean_absolute_difference_as_percent_of_the_mean_size": 8.2, "mean_absolute_difference_in_changes_between_members_as_percent_of_their_mean_size": 38.5}, "r²SCAN against r²SCAN+rVV10": {"on_each_member's_sign": {"disagree": 0}, "on_each_pair's_order": {"agree": 0, "disagree": 0, "too_close_to_tell": 1}, "mean_difference": -0.05, "mean_absolute_difference_as_percent_of_the_mean_size": 2.4, "mean_absolute_difference_in_changes_between_members_as_percent_of_their_mean_size": null}}}, {"quantity": "the barrier to uniform reversal across the cation planes, in meV per formula unit", "methods_and_checks": ["DFT, from structures that the learned potential PET-MAD proposed. Each semilocal functional has its own relaxations, and any other method is a single point on those of r²SCAN+rVV10. A film is a bulk cell, strained from its own composition's stress-free polar phase. A barrier is its top over the starting state, so it leaves out the larger climb from any lower structure on the way. Barriers have no measured values. The nearest checks against measurements follow, for r²SCAN+rVV10. The steepest slope of a uniform reversal's energy against its polarisation, on the route where it's least, against the coercive fields along c of (111) HfO2 films with Ce, Y or Zr: 7.7 times as large on 5 values (mark 50%). This missed our marks. Films switch by nuclei and moving walls."], "members": [{"member": "-2%", "r²SCAN+rVV10": 133.6, "r²SCAN": 143.8, "PBEsol": 131.6, "LDA": 129.1, "HSE06": 151.1}, {"member": "0%", "r²SCAN+rVV10": 156.8, "r²SCAN": 165.9, "PBEsol": 156.1, "LDA": 156.2, "HSE06": 179.9}, {"member": "2%", "r²SCAN+rVV10": 156.4, "r²SCAN": 170.7, "PBEsol": 155.3, "LDA": 148.2, "HSE06": 185.7}], "agreement": {"all methods": {"on_each_member's_sign": {"agree": 3, "disagree": 0}, "on_each_pair's_order": {"disagree": 1}}, "r²SCAN against r²SCAN+rVV10": {"on_each_member's_sign": {"agree": 3, "disagree": 0}, "on_each_pair's_order": {"disagree": 0, "too_close_to_tell": 1}, "mean_difference": 11.2, "mean_absolute_difference_as_percent_of_the_mean_size": 7.5, "mean_absolute_difference_in_changes_between_members_as_percent_of_their_mean_size": 22.4}, "PBEsol against r²SCAN+rVV10": {"on_each_member's_sign": {"agree": 3, "disagree": 0}, "on_each_pair's_order": {"disagree": 0, "too_close_to_tell": 1}, "mean_difference": -1.27, "mean_absolute_difference_as_percent_of_the_mean_size": 0.9, "mean_absolute_difference_in_changes_between_members_as_percent_of_their_mean_size": 5.6}, "LDA against r²SCAN+rVV10": {"on_each_member's_sign": {"agree": 3, "disagree": 0}, "on_each_pair's_order": {"disagree": 0, "too_close_to_tell": 1}, "mean_difference": -4.43, "mean_absolute_difference_as_percent_of_the_mean_size": 3.0, "mean_absolute_difference_in_changes_between_members_as_percent_of_their_mean_size": 32.8}, "HSE06 against r²SCAN+rVV10": {"on_each_member's_sign": {"agree": 3, "disagree": 0}, "on_each_pair's_order": {"disagree": 0, "too_close_to_tell": 1}, "mean_difference": 23.3, "mean_absolute_difference_as_percent_of_the_mean_size": 15.6, "mean_absolute_difference_in_changes_between_members_as_percent_of_their_mean_size": 50.9}}}, {"quantity": "the barrier on the lowest free path found, in meV per formula unit", "methods_and_checks": ["DFT, from structures that the learned potential PET-MAD proposed. Each semilocal functional has its own relaxations, and any other method is a single point on those of r²SCAN+rVV10. A film is a bulk cell, strained from its own composition's stress-free polar phase. A barrier is its top over the starting state, so it leaves out the larger climb from any lower structure on the way. On a free path the rows of atoms needn't reverse in step, so its barrier depends on the cell's size. The main method is r²SCAN+rVV10. The other methods have only the saddle that is highest in the main one. Barriers have no measured values. The nearest checks against measurements follow, for r²SCAN+rVV10. The steepest slope of a uniform reversal's energy against its polarisation, on the route where it's least, against the coercive fields along c of (111) HfO2 films with Ce, Y or Zr: 7.7 times as large on 5 values (mark 50%). This missed our marks. Films switch by nuclei and moving walls."], "members": [{"member": "-2%", "note": "Its own record lists a doubt. In PET-MAD the free path passes through a structure 31 meV per formula unit below both polar states. The barrier that is given counts from the start, and the climb out of that structure is larger.", "r²SCAN+rVV10": 28.1, "r²SCAN": 27.4, "PBEsol": 25.9, "LDA": 28.7, "HSE06": 29.0}, {"member": "0%", "note": "Its own record lists a doubt. In PET-MAD the free path passes through a structure 38 meV per formula unit below both polar states. The barrier that is given counts from the start, and the climb out of that structure is larger.", "r²SCAN+rVV10": 31.0, "r²SCAN": 30.4, "PBEsol": 28.0, "LDA": 30.3, "HSE06": 31.7}, {"member": "2%", "note": "Its rows are in step at its top. Its own record lists a doubt. In r²SCAN no saddle was found near the free path's top, so it has no value there. In PET-MAD the free path passes through a structure 34 meV per formula unit below both polar states. The barrier that is given counts from the start, and the climb out of that structure is larger. The structure found as the free path's top lies no higher than an end of its path in HSE06 (29.3 meV per formula unit), so it's no top there, and isn't given as a barrier.", "r²SCAN+rVV10": 32.0, "PBEsol": 31.2, "LDA": 38.4}], "agreement": {"all methods": {"on_each_member's_sign": {"agree": 3, "disagree": 0}, "on_each_pair's_order": {"agree": 1, "disagree": 0}}, "PBEsol against r²SCAN+rVV10": {"on_each_member's_sign": {"agree": 3, "disagree": 0}, "on_each_pair's_order": {"disagree": 0, "too_close_to_tell": 1}, "mean_absolute_difference_as_percent_of_the_mean_size": 6.6, "mean_absolute_difference_in_changes_between_members_as_percent_of_their_mean_size": 56.4}, "LDA against r²SCAN+rVV10": {"on_each_member's_sign": {"agree": 3, "disagree": 0}, "on_each_pair's_order": {"agree": 1, "disagree": 0}, "mean_difference": 2.1, "mean_absolute_difference_as_percent_of_the_mean_size": 8.5, "mean_absolute_difference_in_changes_between_members_as_percent_of_their_mean_size": 182.1}, "r²SCAN against r²SCAN+rVV10": {"on_each_member's_sign": {"disagree": 0}, "on_each_pair's_order": {"agree": 1, "disagree": 0}, "mean_difference": -0.65, "mean_absolute_difference_as_percent_of_the_mean_size": 2.2, "mean_absolute_difference_in_changes_between_members_as_percent_of_their_mean_size": 3.4}, "HSE06 against r²SCAN+rVV10": {"on_each_member's_sign": {"disagree": 0}, "on_each_pair's_order": {"agree": 1, "disagree": 0}, "mean_difference": 0.8, "mean_absolute_difference_as_percent_of_the_mean_size": 2.7, "mean_absolute_difference_in_changes_between_members_as_percent_of_their_mean_size": 6.9}}}, {"quantity": "the polarisation that reverses by the tetragonal structure, in μC/cm²", "methods_and_checks": ["DFT, from structures that the learned potential PET-MAD proposed. Each semilocal functional has its own relaxations, and any other method is a single point on those of r²SCAN+rVV10. A film is a bulk cell, strained from its own composition's stress-free polar phase. The nearest checks against measurements follow, for r²SCAN+rVV10. The polarisation by the tetragonal route, against spontaneous ones inferred from Y-doped HfO2 films: 12% off on 3 values (mark 20%). This met our marks. That polarisation, against √3 times the remanent one of (111) HfO2 films with Ce, Y or Zr: 2.1 times as large on 5 values (mark 20%); the changes are 46% off; 2 of 2 go the right way. This missed our marks. A remanent value counts only the part of a film that is polar and switches."], "members": [{"member": "-2%", "r²SCAN+rVV10": 47.3, "r²SCAN": 46.8, "PBEsol": 47.8, "LDA": 48.5}, {"member": "0%", "r²SCAN+rVV10": 44.5, "r²SCAN": 43.2, "PBEsol": 45.1, "LDA": 47.1}, {"member": "2%", "note": "Its own record lists a doubt. In r²SCAN, the reversed state of the route by the tetragonal structure relaxed to a structure nearer to the monoclinic phase.", "r²SCAN+rVV10": 38.0, "PBEsol": 38.7, "LDA": 42.3}], "agreement": {"margin": 0.3, "all methods": {"on_each_member's_sign": {"agree": 3, "disagree": 0}, "on_each_pair's_order": {"agree": 3, "disagree": 0}}, "PBEsol against r²SCAN+rVV10": {"on_each_member's_sign": {"agree": 3, "disagree": 0}, "on_each_pair's_order": {"agree": 3, "disagree": 0}, "mean_difference": 0.6, "mean_absolute_difference_as_percent_of_the_mean_size": 1.4, "mean_absolute_difference_in_changes_between_members_as_percent_of_their_mean_size": 2.2}, "LDA against r²SCAN+rVV10": {"on_each_member's_sign": {"agree": 3, "disagree": 0}, "on_each_pair's_order": {"agree": 3, "disagree": 0}, "mean_difference": 2.7, "mean_absolute_difference_as_percent_of_the_mean_size": 6.2, "mean_absolute_difference_in_changes_between_members_as_percent_of_their_mean_size": 33.3}, "r²SCAN against r²SCAN+rVV10": {"on_each_member's_sign": {"disagree": 0}, "on_each_pair's_order": {"agree": 1, "disagree": 0}, "mean_difference": -0.9, "mean_absolute_difference_in_changes_between_members_as_percent_of_their_mean_size": 28.6}}}, {"quantity": "the polarisation that reverses across the cation planes, in μC/cm²", "methods_and_checks": ["DFT, from structures that the learned potential PET-MAD proposed. Each semilocal functional has its own relaxations, and any other method is a single point on those of r²SCAN+rVV10. A film is a bulk cell, strained from its own composition's stress-free polar phase. The nearest checks against measurements follow, for r²SCAN+rVV10. The polarisation by the tetragonal route, against spontaneous ones inferred from Y-doped HfO2 films: 12% off on 3 values (mark 20%). This met our marks. That polarisation, against √3 times the remanent one of (111) HfO2 films with Ce, Y or Zr: 2.1 times as large on 5 values (mark 20%); the changes are 46% off; 2 of 2 go the right way. This missed our marks. A remanent value counts only the part of a film that is polar and switches."], "members": [{"member": "-2%", "r²SCAN+rVV10": 64.1, "r²SCAN": 64.6, "PBEsol": 64.0, "LDA": 64.7}, {"member": "0%", "r²SCAN+rVV10": 64.7, "r²SCAN": 65.6, "PBEsol": 64.5, "LDA": 64.4}, {"member": "2%", "r²SCAN+rVV10": 66.9, "r²SCAN": 68.8, "PBEsol": 66.6, "LDA": 65.1}], "agreement": {"margin": 0.3, "all methods": {"on_each_member's_sign": {"agree": 3, "disagree": 0}, "on_each_pair's_order": {"disagree": 0, "too_close_to_tell": 1}}, "r²SCAN against r²SCAN+rVV10": {"on_each_member's_sign": {"agree": 3, "disagree": 0}, "on_each_pair's_order": {"agree": 3, "disagree": 0}, "mean_difference": 1.1, "mean_absolute_difference_as_percent_of_the_mean_size": 1.7, "mean_absolute_difference_in_changes_between_members_as_percent_of_their_mean_size": 50.0}, "PBEsol against r²SCAN+rVV10": {"on_each_member's_sign": {"agree": 3, "disagree": 0}, "on_each_pair's_order": {"agree": 3, "disagree": 0}, "mean_difference": -0.2, "mean_absolute_difference_as_percent_of_the_mean_size": 0.3, "mean_absolute_difference_in_changes_between_members_as_percent_of_their_mean_size": 7.1}, "LDA against r²SCAN+rVV10": {"on_each_member's_sign": {"agree": 3, "disagree": 0}, "on_each_pair's_order": {"disagree": 0, "too_close_to_tell": 1}, "mean_difference": -0.5, "mean_absolute_difference_as_percent_of_the_mean_size": 1.4, "mean_absolute_difference_in_changes_between_members_as_percent_of_their_mean_size": 85.7}}}]}